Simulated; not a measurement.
{"formula": "Mg2SnVO6", "space_group": "P1", "property": "effective masses", "method": {"name": "r²SCAN+U without spin–orbit coupling or phonons, as the bare bands' conductivity masses, averaged over each edge's carriers at 300 K", "program": "The DFT code and BoltzTraP2 26.3.1"}, "notes": ["A carrier's mass is the harmonic mean over directions.", "The distance to the next band is the least at one k-point, among the states within 0.1 eV of the edge.", "A density-of-states mass is that of one band with both spins which would hold as many carriers.", "The moments are held in their order, which a real crystal may have lost at 300 K. Another order, even of nearly the same energy, can halve or double a heavy mass.", "These masses can depend strongly on the U, and with the same U two codes differed by a quarter in one of our tests. Real carriers in such a crystal may hop as small polarons, which are left out.", "Coordinates of k are in the reciprocal axes of the conventional cell.", "The remaining notes are on the crystal's structure and ground state.", "r²SCAN+U can choose the wrong magnetic order, or give one to a crystal that really has none.", "A U can give moments to a compound with one d electron that really has none, as it does the metal SrVO₃, and VO₂, whose ions really pair."], "caution": "Some of these results are doubtful; see the notes after them.", "structure": {"cell": {"a": 5.107, "b": 5.133, "c": 5.451, "alpha": 62.19, "beta": 62.4, "gamma": 60.71}, "sites": [["Mg", "1a", 0, 0, 0], ["Mg", "1a", 0.4945, 0.5075, 0.5037], ["Sn", "1a", 0.791, 0.7901, 0.6346], ["V", "1a", 0.2914, 0.2998, 0.1275], ["O", "1a", 0.088, 0.4002, 0.8375], ["O", "1a", 0.1776, 0.9257, 0.3249], ["O", "1a", 0.3938, 0.6885, 0.8293], ["O", "1a", 0.5479, 0.2015, 0.32], ["O", "1a", 0.6745, 0.0974, 0.8292], ["O", "1a", 0.9088, 0.5825, 0.3209]], "relaxed_in": "r²SCAN+U (U = 1 eV on V)", "starting_structure": "a calculated one from the Alexandria database"}, "values": {"electron_mass_mₑ": 2.2, "electron_masses_by_direction_mₑ": {"at 8° from the normal to the bc plane": 1.6, "at 11° from [01−1]": 2.4, "at 13° from [011]": 2.9}, "electron_density_of_states_mass_mₑ": 1.3, "effective_density_of_conduction_states_at_300_K_per_cm3": 3.6e+19, "conduction_bottom_at": "zone-boundary point k = (0.5, 0, 0.5)", "distance_to_the_next_conduction_band_of_its_spin_eV": 0.46, "distance_to_the_conduction_bottom_of_the_other_spin_eV": 0.71, "hole_mass_mₑ": 13, "hole_masses_by_direction_mₑ": {"at 14° from [1−10]": 7.7, "at 21° from [11−1]": 18, "at 8° from [101]": 25}, "hole_density_of_states_mass_mₑ": 9.6, "effective_density_of_valence_states_at_300_K_per_cm3": 7.5e+20, "valence_top_at": "near k = (0.2, 0.33, 0.62)", "distance_to_the_next_valence_band_of_its_spin_eV": 1.43, "distance_to_the_valence_top_of_the_other_spin_eV": 1.47}, "ground_state": {"method": "r²SCAN+U", "program": "dft", "energy_above_hull_meV_per_atom": 52, "magnetic_order": "ferromagnetic"}, "notes_on_the_results": {"notes": ["The gap of these bands, 1.15 eV, is well under HSE06's, 2.72, but HSE06 can overstate the gaps of such compounds, so either may be the nearer."], "on_the_method": {"known_error": "We have no test on magnets or on bands as narrow as its holes', whose masses depend strongly on the functional and the U, and whose real carriers often hop as small polarons."}}, "run_times": {"this_property": ["r²SCAN+U single point with band energies, 6 runs (10 atoms, 432 k-points, spin-polarised): from 28 s (bands at 1 k-point) to 55 s (bands at 308 k-points) on 16 vCPUs (AMD EPYC), summing to 3.7 min.", "BoltzTraP2, band interpolation and Boltzmann transport (10 atoms, 3 bands, 591 irreducible k-points): 16 s on 4 vCPUs (AMD EPYC).", "Together these used 60 vCPU-minutes."]}}